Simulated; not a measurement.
{"material": "amorphous SiO₂/largely crystalline HfO₂ with an oxide layer of 75% Ti and 25% C", "family": "dipole layers between amorphous silica and largely crystalline hafnia", "design": {"dopant": "Ti", "codopant": "C", "share": 25}, "added_cations_1e14_per_cm2": {"C": 1.81, "Ti": 5.44}, "method": "Learned potentials made this structure. NEP89 quenched the two films, and PET-MAD relaxed them, and then, with every mass set to 25 u, melted the middle of the stack at 5000 K, held it at 3200 K for 4.5 ps, cooled it to 1400 K in 9 ps and then to 100 K, and relaxed it. r²SCAN at 500 eV (PAW, Γ point, dipole correction) then relaxed it for up to 12 steps, towards 0.12 eV/Å. Atoms tagged 0 stayed where the potentials put them, and those tagged 2 moved as one body. The undoped stacks' and crystalline oxides' values were calculated beforehand in the DFT code, with the same PAW files. A threshold shift is the vacuum step of a blank, which is the same stack with a layer of HfO₂, less this stack's. In trials with C alone, no chain of bonds joined the silica to the hafnia in 12 of 16 cells. The shift of such a cell is that of two separate faces with the oxide between them, and not of a bonded gate stack. About half of the carbon was free CO₂.", "check_against_measurements": "This method missed its check: for six elements, differences between mean shifts were 0.32 V off, where 0.25 was allowed and predicting no change gives 0.44. That supports a large change's direction, and not its size. The other quantities are unchecked. No measured shift was compared for C. Measured with Ti alone, in other stacks: about +0.25 V for 1 nm of its oxide (Maeng et al., Applied Physics Letters 96, 082905, 2010).", "limits": "There is no silicon channel, gate metal or fixed charge, and the layer was put at the interface by hand. The potentials have no explicit long-range electrostatics. PET-MAD's energies favour large dipoles more than r²SCAN's do, so it probably exaggerates differences between layers. The slab's free faces can set its gap. The melt's height is fixed by an assumed volume for each oxide, which the added thickness mostly repeats.", "note": "This is one small glass. Its step scatters from glass to glass by 0.6 to 1.2 V, depending on the layer, so only the mean of many is a prediction. A state's shares are as the DFT code divides it among the atoms, and another division would give other shares.", "zero_of_the_shifts": "The blank only adds HfO₂ to HfO₂, which should shift nothing, yet its vacuum step lies 0.26 ± 0.05 V from that of the stack with no layer, for an unknown cause. So the zero of these shifts is unsure by about that much, and those from the blank were mostly more negative than the measured ones. This layer's mean shift is negative from the blank and positive from the stack with no layer, so the calculation doesn't show which way it moves a threshold.", "threshold_shift_of_all_cells_V": {"mean": -0.143, "standard_error": 0.059, "cells": 124, "mean_from_the_stack_with_no_layer": 0.131}, "r2SCAN": {"vacuum_step_hafnia_less_silica_eV": -2.207, "slab_gap_eV": 3.084, "highest_filled_state_shares": {"O": 0.97, "Si": 0.03, "Hf": 0.0, "C": 0.0, "Ti": 0.0}, "lowest_empty_state_shares": {"O": 0.2, "Si": 0.0, "Hf": 0.03, "C": 0.0, "Ti": 0.77}, "threshold_shift_V": 0.366, "largest_force_left_eV_per_angstrom": 0.089, "dopants": {"C": {"effective_coordination_number": 1.99, "oxygen_bond_angstrom": 1.16, "share_of_its_oxygens_on_Si": 0.0, "share_of_its_oxygens_on_Hf": 0.25}, "Ti": {"effective_coordination_number": 4.04, "oxygen_bond_angstrom": 1.831, "share_of_its_oxygens_on_Si": 0.38, "share_of_its_oxygens_on_Hf": 0.48}}, "Si_O_Si_bridges": 42, "oxygens_on_one_Si": 12, "O_O_bonds": 0}, "structure_from_the_learned_potentials": {"cell_angstrom": [10.5, 10.5, 30.0], "elements": "O Si O Si O O Si Si O Si O Si O O O O Si O O O O Si Si O O O Si O O O O O Si O O O O Si O O O O Si O O Si Si Si O O O Si O O Si O O O O O O Si Si O O O O O Si Si Si Si O Hf O O Hf O O O Hf Hf O O O Hf O Hf O Hf O O Hf O O O O Hf O O O O O Hf Hf O O Hf Hf O O Hf Hf O Hf O O Hf O O O O O O O O Hf O Hf O Hf O O O O O O Hf O O O Hf Hf Hf O C O O O Ti Ti O Ti O O C O Ti O O O Ti Ti O O O O O", "tags": "001110000111110001010111100110010101011101101011111100110110000000000011112222222112121111212222121111112121222222222121111222211122121211112111111111111111111111111111", "positions_angstrom": [[10.264, 2.8, 5.703], [2.263, 7.018, 7.247], [4.072, 4.506, 13.269], [9.647, 1.918, 11.481], [3.696, 7.355, 11.069], [3.798, 2.827, 8.492], [10.419, 5.594, 7.743], [8.931, 3.667, 6.212], [3.517, 6.931, 6.244], [3.342, 8.127, 12.493], [6.251, 2.249, 9.27], [4.978, 3.357, 9.504], [8.151, 5.03, 12.5], [6.666, 10.434, 10.834], [2.628, 7.058, 8.828], [5.298, 7.05, 8.068], [6.586, 6.3, 8.66], [10.487, 2.878, 12.441], [7.691, 7.498, 8.725], [9.097, 6.613, 10.842], [1.378, 5.684, 7.064], [1.242, 10.011, 13.687], [8.698, 0.082, 13.61], [9.032, 2.748, 10.241], [0.054, 0.786, 10.733], [4.754, 1.205, 6.551], [3.985, 2.627, 6.888], [8.525, 0.478, 8.965], [1.784, 9.445, 15.121], [5.816, 10.239, 8.521], [1.142, 0.468, 6.333], [3.072, 7.069, 13.684], [9.658, 3.0, 8.773], [0.609, 8.402, 17.507], [2.437, 2.69, 6.339], [2.544, 2.664, 12.128], [10.167, 6.987, 8.519], [7.675, 6.097, 11.402], [4.544, 5.056, 9.313], [8.566, 1.182, 12.42], [7.506, 3.908, 5.425], [1.443, 1.116, 13.807], [6.867, 0.671, 9.387], [3.308, 9.922, 7.643], [8.421, 0.784, 15.036], [5.055, 7.336, 6.481], [10.068, 10.356, 9.5], [9.1, 7.542, 9.546], [6.816, 5.555, 10.125], [8.656, 3.348, 14.933], [9.522, 8.971, 10.093], [3.533, 3.902, 11.88], [1.452, 8.335, 6.739], [1.031, 9.946, 8.74], [3.411, 6.136, 9.991], [4.766, 3.226, 11.08], [5.306, 8.948, 6.257], [2.705, 5.018, 10.975], [6.823, 7.406, 11.869], [5.923, 6.235, 5.615], [10.247, 4.506, 8.925], [1.723, 9.815, 7.318], [6.281, 4.722, 6.187], [6.855, 5.044, 7.676], [4.933, 3.802, 6.258], [8.547, 2.899, 7.594], [9.44, 5.187, 6.521], [0.447, 2.175, 8.188], [0.943, 2.064, 6.618], [4.836, 10.209, 7.216], [1.375, 2.632, 13.236], [7.748, 2.148, 15.594], [3.937, 7.78, 20.164], [7.496, 9.55, 19.108], [0.559, 6.398, 24.511], [0.554, 8.839, 24.573], [9.309, 2.452, 24.15], [2.305, 6.447, 22.553], [4.055, 6.396, 24.51], [2.306, 1.199, 22.568], [2.305, 7.693, 24.142], [2.848, 5.31, 14.634], [3.498, 1.902, 15.97], [9.305, 9.172, 22.76], [6.932, 4.567, 16.867], [5.808, 2.451, 24.15], [4.005, 10.495, 20.895], [5.627, 1.346, 20.411], [9.229, 3.283, 19.103], [0.305, 9.394, 19.265], [5.803, 6.451, 22.552], [4.868, 0.056, 15.693], [0.558, 5.034, 23.034], [2.306, 3.917, 22.753], [7.557, 8.84, 24.575], [0.556, 3.596, 24.569], [7.435, 10.469, 20.875], [9.306, 7.695, 24.143], [3.977, 2.562, 20.791], [0.827, 7.801, 20.402], [7.666, 5.668, 20.834], [2.312, 2.695, 18.833], [2.39, 5.288, 18.922], [9.474, 6.54, 20.401], [4.056, 10.286, 23.051], [0.51, 0.072, 20.945], [9.309, 6.447, 22.556], [0.654, 3.98, 19.029], [7.557, 10.287, 23.053], [5.808, 3.922, 22.755], [7.558, 1.154, 24.528], [2.307, 2.449, 24.151], [0.556, 10.286, 23.051], [9.31, 3.917, 22.751], [7.56, 5.034, 23.032], [0.56, 1.152, 24.527], [4.054, 8.838, 24.571], [9.241, 1.653, 20.447], [4.058, 1.152, 24.526], [5.571, 10.357, 18.894], [4.027, 5.262, 20.934], [6.597, 5.451, 14.475], [0.565, 2.543, 20.607], [5.807, 9.176, 22.763], [7.56, 3.596, 24.565], [5.807, 1.203, 22.568], [5.806, 7.694, 24.142], [4.663, 9.066, 12.719], [5.803, 6.435, 20.378], [9.954, 5.875, 18.579], [4.056, 5.033, 23.034], [2.305, 9.172, 22.76], [0.573, 5.238, 20.872], [9.307, 1.198, 22.57], [9.021, 8.334, 19.654], [7.554, 6.399, 24.506], [2.26, 10.259, 19.068], [2.247, 1.352, 20.441], [1.706, 6.539, 16.003], [6.468, 7.884, 19.273], [4.056, 3.595, 24.567], [7.243, 3.462, 18.485], [2.354, 6.524, 20.475], [3.973, 3.881, 19.259], [6.08, 7.961, 15.56], [4.199, 0.994, 15.819], [9.287, 0.275, 18.931], [7.486, 9.535, 13.444], [5.729, 4.976, 19.078], [3.968, 9.351, 19.145], [0.054, 5.9, 16.764], [2.062, 9.194, 12.529], [2.061, 8.303, 16.459], [7.73, 2.011, 17.203], [6.219, 2.535, 15.12], [6.839, 8.534, 16.184], [5.396, 2.508, 18.678], [5.759, 4.29, 15.552], [0.519, 4.241, 16.992], [4.096, 4.818, 16.082], [3.541, 8.59, 17.529], [6.358, 9.132, 12.1], [8.326, 5.003, 14.319], [9.371, 6.082, 15.413], [7.333, 2.474, 20.44], [10.126, 9.807, 13.561], [7.618, 9.108, 16.853], [1.538, 3.868, 14.257]]}, "structure_after_r2SCAN": {"cell_angstrom": [10.5, 10.5, 30.0], "elements": "O Si O Si O O Si Si O Si O Si O O O O Si O O O O Si Si O O O Si O O O O O Si O O O O Si O O O O Si O O Si Si Si O O O Si O O Si O O O O O O Si Si O O O O O Si Si Si Si O Hf O O Hf O O O Hf Hf O O O Hf O Hf O Hf O O Hf O O O O Hf O O O O O Hf Hf O O Hf Hf O O Hf Hf O Hf O O Hf O O O O O O O O Hf O Hf O Hf O O O O O O Hf O O O Hf Hf Hf O C O O O Ti Ti O Ti O O C O Ti O O O Ti Ti O O O O O", "tags": "001110000111110001010111100110010101011101101011111100110110000000000011112222222112121111212222121111112121222222222121111222211122121211112111111111111111111111111111", "positions_angstrom": [[10.264, 2.8, 5.703], [2.263, 7.018, 7.247], [3.901, 4.53, 13.306], [9.576, 1.894, 11.489], [3.549, 7.327, 11.118], [3.798, 2.827, 8.492], [10.419, 5.594, 7.743], [8.931, 3.667, 6.212], [3.517, 6.931, 6.244], [3.194, 8.133, 12.517], [6.221, 2.257, 9.338], [4.929, 3.351, 9.554], [8.044, 5.044, 12.519], [6.613, 10.422, 10.849], [2.628, 7.058, 8.828], [5.298, 7.05, 8.068], [6.586, 6.3, 8.66], [10.381, 2.853, 12.482], [7.691, 7.498, 8.725], [9.06, 6.614, 10.86], [1.378, 5.684, 7.064], [1.067, 9.993, 13.72], [8.518, 0.106, 13.639], [9.018, 2.743, 10.236], [0.012, 0.766, 10.768], [4.754, 1.205, 6.551], [3.985, 2.627, 6.888], [8.505, 0.473, 8.998], [1.546, 9.394, 15.167], [5.816, 10.239, 8.521], [1.142, 0.468, 6.333], [2.902, 7.097, 13.724], [9.658, 3.0, 8.773], [0.265, 8.317, 17.566], [2.437, 2.69, 6.339], [2.438, 2.652, 12.19], [10.167, 6.987, 8.519], [7.624, 6.12, 11.404], [4.504, 5.053, 9.372], [8.466, 1.181, 12.421], [7.506, 3.908, 5.425], [1.325, 1.087, 13.854], [6.84, 0.675, 9.409], [3.308, 9.922, 7.643], [8.181, 0.82, 15.054], [5.055, 7.336, 6.481], [10.061, 10.343, 9.511], [9.097, 7.53, 9.55], [6.79, 5.561, 10.124], [8.364, 3.379, 15.054], [9.533, 8.954, 10.096], [3.416, 3.89, 11.905], [1.452, 8.335, 6.739], [1.031, 9.946, 8.74], [3.341, 6.114, 10.014], [4.661, 3.209, 11.124], [5.306, 8.948, 6.257], [2.604, 4.98, 10.962], [6.757, 7.421, 11.862], [5.923, 6.235, 5.615], [10.247, 4.506, 8.925], [1.723, 9.815, 7.318], [6.281, 4.722, 6.187], [6.855, 5.044, 7.676], [4.933, 3.802, 6.258], [8.547, 2.899, 7.594], [9.44, 5.187, 6.521], [0.447, 2.175, 8.188], [0.943, 2.064, 6.618], [4.836, 10.209, 7.216], [1.259, 2.603, 13.282], [7.44, 2.146, 15.624], [3.416, 7.725, 20.238], [7.008, 9.506, 19.142], [0.048, 6.361, 24.565], [0.043, 8.803, 24.627], [8.798, 2.415, 24.204], [1.794, 6.41, 22.606], [3.544, 6.36, 24.564], [1.795, 1.163, 22.622], [1.794, 7.656, 24.196], [2.632, 5.335, 14.64], [3.213, 1.866, 16.126], [8.794, 9.135, 22.814], [6.575, 4.582, 16.945], [5.297, 2.415, 24.204], [3.52, 10.451, 20.966], [5.148, 1.315, 20.47], [8.751, 3.233, 19.169], [-0.175, 9.324, 19.295], [5.292, 6.414, 22.606], [4.594, 0.039, 15.751], [0.047, 4.997, 23.088], [1.795, 3.881, 22.807], [7.046, 8.803, 24.629], [0.046, 3.559, 24.623], [6.957, 10.415, 20.922], [8.795, 7.659, 24.197], [3.49, 2.515, 20.844], [0.306, 7.751, 20.466], [7.16, 5.63, 20.877], [1.828, 2.639, 18.9], [1.899, 5.253, 18.974], [8.978, 6.486, 20.42], [3.545, 10.249, 23.105], [0.004, 0.014, 20.985], [8.798, 6.411, 22.61], [0.162, 3.924, 19.083], [7.046, 10.251, 23.107], [5.297, 3.885, 22.809], [7.046, 1.117, 24.582], [1.796, 2.412, 24.205], [0.045, 10.249, 23.105], [8.799, 3.881, 22.805], [7.049, 4.997, 23.086], [0.049, 1.116, 24.581], [3.543, 8.801, 24.625], [8.762, 1.587, 20.495], [3.546, 1.115, 24.58], [5.089, 10.339, 18.96], [3.514, 5.206, 20.989], [6.416, 5.486, 14.496], [0.081, 2.488, 20.671], [5.296, 9.139, 22.817], [7.049, 3.56, 24.619], [5.296, 1.167, 22.622], [5.294, 7.657, 24.196], [4.523, 9.064, 12.718], [5.291, 6.382, 20.429], [9.538, 5.824, 18.626], [3.545, 4.997, 23.088], [1.794, 9.136, 22.814], [0.072, 5.188, 20.932], [8.796, 1.162, 22.624], [8.531, 8.253, 19.598], [7.044, 6.362, 24.56], [1.794, 10.194, 19.138], [1.76, 1.299, 20.491], [1.428, 6.48, 16.05], [5.94, 7.88, 19.394], [3.545, 3.558, 24.621], [6.771, 3.415, 18.516], [1.843, 6.475, 20.535], [3.485, 3.834, 19.308], [5.524, 7.875, 15.547], [3.914, 0.964, 15.931], [8.807, 0.215, 18.973], [7.307, 9.552, 13.477], [5.217, 4.953, 19.11], [3.512, 9.301, 19.229], [-0.243, 5.871, 16.827], [1.898, 9.187, 12.567], [1.728, 8.25, 16.515], [7.309, 1.985, 17.236], [5.93, 2.552, 15.11], [6.254, 8.469, 16.194], [4.929, 2.472, 18.74], [5.507, 4.321, 15.536], [0.118, 4.183, 17.045], [3.85, 4.852, 16.092], [3.184, 8.551, 17.598], [6.226, 9.134, 12.099], [8.128, 5.012, 14.339], [9.134, 6.109, 15.452], [6.857, 2.424, 20.498], [9.946, 9.823, 13.617], [7.009, 9.066, 16.876], [1.388, 3.83, 14.32]]}, "run_times": ["melt and quench of 2 cells with the learned potential PET-MAD, 64 runs (168 atoms): 2,254 to 6,858 s each on 4 vCPUs (AMD EPYC, Intel Xeon).", "r²SCAN relaxation, 124 runs (168 atoms): 97 to 1,110 s each on 16 vCPUs (AMD EPYC, Intel Xeon).", "HSE06 single point, 4 runs (168 atoms): 434 to 783 s each on 16 vCPUs (AMD EPYC, Intel Xeon)."]}